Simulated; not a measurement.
{"formula": "WRh2Pt4", "space_group": "C2/m", "property": "relaxed structure and formation energy", "method": {"name": "r²SCAN", "program": "our DFT code", "known_error": "On alloys and other crystals with few anions or none in our tests, it missed measured formation enthalpies by 0.05 eV per atom and volumes by 1.5% on average. Its competing phases and elements may have used any of our builds. Put on one zero, their energies agreed within 0.13 meV per atom in nine of ten, but about one magnetic run in fifty ended in another state."}, "notes": ["A learned potential took the relaxation's first steps, and DFT finished it. No distortion of lower symmetry was looked for, except any that an order of spins or orbitals brings, so the crystal may be unstable against one.", "The values with spin–orbit coupling rest on a further run, with no atom moved. All the others leave it out. In our tests on six compounds, our DFT code and VASP differed by 0.01 eV per atom on average in the coupling's effect on the formation energy.", "The hull is built from a list of measured and predicted phases of these elements, in the same method. Most of those were relaxed by a learned potential and then loosely by DFT, which in a few left the potential's cell as it was.", "In our tests the cohesive energies of 22 transition metals missed by 0.4 eV per atom on average, and a compound carries its elements' errors in proportion.", "The states at the Fermi level are averaged over about 0.1 eV.", "A label such as Pt1 counts that element's sites, in the structure's order.", "The formation energy is relative to bcc W, fcc Rh and fcc Pt.", "Our list of phases has no other structure of this formula, so none was compared."], "structure": {"cell": {"a": 8.72, "b": 3.875, "c": 6.212, "beta": 98.67}, "sites": [["W", "2a", 0, 0, 0], ["Rh", "4i", 0.2883, 0, 0.8711], ["Pt", "4i", 0.1479, 0, 0.4186], ["Pt", "4i", 0.434, 0, 0.281]], "relaxed_in": "r²SCAN", "before_relaxation": {"source": "a calculated one from the Alexandria database", "space_group": "C2/m", "cell": {"a": 8.791, "b": 3.908, "c": 6.263, "beta": 98.69}, "sites": [["W", "2a", 0, 0, 0], ["Rh", "4i", 0.2883, 0, 0.87], ["Pt", "4i", 0.1474, 0, 0.4193], ["Pt", "4i", 0.4336, 0, 0.2811]]}}, "values": {"formation_energy_eV_per_atom": -0.224, "energy_above_hull_meV_per_atom": 25, "cohesive_energy_eV_per_atom": 6.16, "band_gap_eV": 0.0, "states_at_fermi_level_per_eV_per_atom": 0.77, "unenhanced_sommerfeld_coefficient_mJ_per_K2_per_mol_of_atoms": 1.82, "density_g_per_cm3": 18.73, "volume_Å3_per_atom": 14.82, "magnetic_order": "none", "formation_energy_with_spin_orbit_eV_per_atom": -0.212, "band_gap_with_spin_orbit_eV": 0.0, "states_at_fermi_level_with_spin_orbit_per_eV_per_atom": 0.71, "dimensions_of_bonding": 3, "is_polar": false, "nearest_neighbours_Å": {"Rh–Rh": 2.66, "Rh–Pt": 2.67, "W–Rh": 2.71, "Pt–Pt": 2.72}, "neighbours": {"W": "6 Rh (4 at 2.71 and 2 at 2.75 Å) and 6 Pt (2 at 2.72 and 4 at 2.73 Å) [cuboctahedron]", "Rh": "2 Rh at 2.66 Å, 7 Pt at 2.67 to 2.89 Å and 3 W (2 at 2.71 and 1 at 2.75 Å) [cuboctahedron]", "Pt1": "8 Pt at 2.72 to 2.91 Å, 1 W at 2.72 Å and 3 Rh (2 at 2.76 and 1 at 2.89 Å) [cuboctahedron]", "Pt2": "4 Rh (1 at 2.67, 1 at 2.73 and 2 at 2.80 Å), 2 W at 2.73 Å and 6 Pt at 2.74 to 2.85 Å [cuboctahedron]"}, "shortest_distances_of_other_pairs_Å": {"W–W": 3.87}, "lowest_mixture_of_other_formulas": [{"formula": "WRh2Pt6", "space_group": "P4_2/mnm", "share_of_atoms": 0.771, "formation_energy_eV_per_atom": -0.237, "structure_is_by_analogy": true}, {"formula": "W2Rh5Pt", "space_group": "Amm2", "share_of_atoms": 0.152, "formation_energy_eV_per_atom": -0.279, "structure_is_from": "OQMD"}, {"formula": "WRhPt2", "space_group": "Pmmn", "share_of_atoms": 0.076, "formation_energy_eV_per_atom": -0.3, "structure_is_from": "Alexandria"}], "energy_above_that_mixture_meV_per_atom": 25}, "notes_on_the_results": {"notes": ["No lower state came from starting with parallel or opposed spins."]}, "run_times": {"relaxation_and_ground_state": ["The learned potential PET-MAD, first guess at the structure, which DFT may not use (7 atoms): 11 s on 4 vCPUs (Intel Xeon).", "Our DFT code, r²SCAN single point, 6 runs (7 atoms): from 9 s (100 k-points, spin-polarised) to 27 s (320 k-points, spin-polarised, light settings) on 4 vCPUs, summing to 99 s.", "Our DFT code, r²SCAN single point, 5 runs: from 8 s to 14 s (both of those: 14 atoms, 160 k-points, spin-polarised, light settings) on 16 vCPUs, summing to 53 s.", "Our DFT code, r²SCAN relaxation (7 atoms, 400 k-points, 5 steps): 19 s on 16 vCPUs (Intel Xeon).", "Our DFT code, r²SCAN single point with band energies (7 atoms, 480 k-points, bands at 593 k-points): 9 s on 16 vCPUs (AMD EPYC).", "Our DFT code, r²SCAN single point with density of states (7 atoms, 240 k-points, 1,920-point k-mesh for the density of states): 7 s on 16 vCPUs (AMD EPYC).", "Our DFT code, r²SCAN+SOC single point with density of states (7 atoms, 240 k-points, 1,920-point k-mesh for the density of states): 41 s on 16 vCPUs (AMD EPYC).", "Together these used 42 vCPU-minutes."]}}